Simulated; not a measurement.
{"material": "PtSi on diamond(001)", "family": "contacts to diamond", "design": {"semiconductor": "diamond", "face": "(001)", "contact": "PtSi", "termination": null}, "name": "PtSi on diamond(001)", "semiconductor": "diamond", "semiconductor_face": "(001)", "contact": "PtSi", "contact_structure": "MnP type", "contact_space_group": "Pnma", "spin": "none, so any magnetic order is left out", "terminating_element": null, "segregated_element": null, "method": "Periodic cells of alternating semiconductor and contact, each with two interfaces and its own orientation of the contact, which takes the strain. The learned potential PET-MAD chose each cell's endings and arrangement. Our DFT code then relaxed all but the semiconductor's middle in r²SCAN (PAW, 480 eV). A barrier joins r²SCAN's Fermi level to the bulk's HSE06 band edges through the electrostatic potential in that middle, with spin–orbit coupling in the valence edge. It and the interface energy are means of the cell's two interfaces. The interface energy is against the bulk semiconductor and the strained contact, whose strain energy is the learned potential's, at the chemical potentials given, which are in the middle of any range that is left free, and against the pure element for any added atoms. That with no reservoir has each cell at the potentials that favour it least, of those that the two crystals allow. A relaxation has settled once its forces are under 0.12 eV/Å and the next step promises under 0.03 eV, or once they are under 0.35 eV/Å and two steps have gained under 0.03 eV.", "check_against_measurements": {"summary": "This method failed its comparison with measurements on such contacts. Against published hole barriers of 38 contacts on bare or terminated diamond, it was 0.62 eV off (root mean square), and 0.31 eV too high on average. The difference between two contacts or terminations was 0.66 eV off, which ties with the 0.67 eV of predicting none. Compounds and interface energies are unchecked. That comparison came before terminated faces were made to keep their order, and a rerun of most of those cases was no better. The calculated gap is 5.30 eV, against a measured 5.47 (as quoted by Baumann and Nemanich, Journal of Applied Physics 83, 2072, 1998). So these values are this method's, and aren't known to be a real contact's.", "properties": {}}, "notes": ["with one cell, the barrier is that of the arrangement found, and another search could give a different one", "every interface is clean and at 0 K; the search lets the outer 3 to 4 Å of each crystal mix, which for a reactive metal can take up most or all of the contact, as that may be only 11 Å thick", "the search is short and can miss the lowest arrangement, and the barriers have no image lowering or band bending", "the k-mesh is shifted to leave out the zone's centre, so states at a band's very edge aren't sampled; a negative barrier means that the Fermi level lies in the band, and its size is rough", "VASP supplied the band edges' small steps from the k-mesh to the true extrema, and the spin–orbit shift"], "caution": "Some of these results are doubtful; see the notes after them.", "electron_barrier_eV": 4.83, "hole_barrier_eV": 0.47, "hse06_band_gap_eV": 5.3, "interface_energy_J_per_m2": 3.88, "interface_energy_with_no_reservoir_J_per_m2": 4.05, "values_are": "means over the cells", "cells_without_a_result": 0, "barrier_standard_error_eV": 0.15, "barrier_standard_error_is": "from the difference between a cell's two interfaces", "chemical_potentials_against_the_elements_eV": {"C": 0.0, "Pt": -0.69, "Si": -0.69}, "cells": [{"contact_face": "(010)", "contact_strains_percent": [0.3, -5.3], "area_angstrom2": 31.7, "formula": "C105Pt15Si16", "electron_barrier_eV": 4.83, "hole_barrier_eV": 0.47, "interface_energy_J_per_m2": 3.88, "rough_electron_barriers_at_the_semiconductors_upper_and_lower_faces_from_the_field_in_its_middle_eV": [4.68, 4.98], "k_mesh": [6, 6, 1], "largest_force_eV_per_angstrom": 0.321, "relaxation_settled": true, "thickest_mixed_layer_angstrom": 0.0, "contact_atoms": 31, "contact_atoms_over_3.6_angstrom_from_the_semiconductors": 19, "structure_from_the_learned_potential": {"lattice_angstrom": [[2.518, 5.035, 0.0], [-5.035, 2.518, 0.0], [0.404, -0.222, 33.999]], "species": ["Pt", "Si", "Si", "Pt", "Pt", "Si", "Si", "C", "C", "C", "C", "C", "C", "C", "C", "C", "C", "C", "C", "C", "C", "C", "C", "C", "C", "C", "C", "C", "C", "C", "C", "C", "C", "C", "C", "C", "C", "C", "C", "C", "C", "C", "C", "C", "C", "C", "C", "C", "C", "C", "C", "C", "C", "C", "C", "C", "C", "C", "C", "C", "C", "C", "C", "C", "C", "C", "C", "C", "C", "C", "C", "C", "C", "C", "C", "C", "C", "C", "C", "C", "C", "C", "C", "C", "C", "C", "C", "C", "C", "C", "C", "C", "C", "C", "C", "C", "C", "C", "C", "C", "C", "C", "C", "C", "C", "C", "C", "C", "C", "C", "C", "C", "Si", "Pt", "Si", "Pt", "Pt", "Si", "Si", "Pt", "Si", "Pt", "Pt", "Si", "Pt", "Si", "Si", "Pt", "Si", "Pt", "Pt", "Si", "Pt", "Si", "Si", "Pt"], "cartesian_positions_angstrom": [[-1.784, 5.492, -11.593], [1.08, 2.028, -11.25], [0.691, 5.274, -11.337], [-2.515, 2.625, -11.036], [1.239, 3.744, -9.629], [-1.099, 3.431, -9.287], [-1.415, 6.639, -9.288], [-1.255, 5.032, -8.111], [-3.766, 4.649, -7.974], [1.255, 5.41, -7.964], [-1.248, 2.106, -7.942], [-3.784, 2.926, -7.942], [-2.5, 4.985, -7.174], [-0.017, 5.084, -7.174], [0.023, 2.405, -7.106], [-2.514, 2.513, -7.101], [-0.013, 0.096, -7.105], [-2.535, 6.298, -6.287], [0.016, 3.762, -6.293], [-0.064, 6.297, -6.206], [-2.45, 3.768, -6.207], [-0.003, 1.249, -6.129], [1.257, 3.774, -5.382], [-1.228, 3.779, -5.343], [-1.287, 6.29, -5.346], [-1.282, 1.26, -5.313], [-3.757, 3.767, -5.312], [-3.766, 5.036, -4.455], [1.248, 5.029, -4.454], [-1.261, 5.034, -4.45], [-1.258, 2.518, -4.443], [-3.778, 2.508, -4.439], [0.0, 5.036, -3.561], [-2.518, 2.518, -3.561], [-2.518, 5.036, -3.561], [0.0, 0.0, -3.561], [0.0, 2.518, -3.561], [0.0, 6.294, -2.67], [-2.518, 3.777, -2.67], [-2.518, 6.294, -2.67], [0.0, 1.259, -2.67], [0.0, 3.777, -2.67], [1.259, 3.777, -1.78], [-1.259, 1.259, -1.78], [-1.259, 3.777, -1.78], [-1.259, 6.294, -1.78], [-3.777, 3.777, -1.78], [1.259, 5.036, -0.89], [-1.259, 2.518, -0.89], [-1.259, 5.036, -0.89], [-3.777, 2.518, -0.89], [1.259, 2.518, -0.89], [-2.518, 5.036, 0.0], [0.0, 0.0, 0.0], [0.0, 2.518, 0.0], [0.0, 5.036, 0.0], [-2.518, 2.518, 0.0], [-2.518, 6.294, 0.89], [0.0, 1.259, 0.89], [0.0, 3.777, 0.89], [-2.518, 1.259, 0.89], [-2.518, 3.777, 0.89], [-1.259, 3.777, 1.78], [-1.259, 6.294, 1.78], [-3.777, 3.777, 1.78], [1.259, 3.777, 1.78], [-1.259, 1.259, 1.78], [-1.259, 5.036, 2.67], [-3.777, 2.518, 2.67], [1.259, 2.518, 2.67], [1.259, 5.036, 2.67], [-1.259, 2.518, 2.67], [0.0, 2.518, 3.561], [0.0, 5.036, 3.561], [-2.518, 2.518, 3.561], [-2.518, 5.036, 3.561], [0.0, 0.0, 3.561], [0.002, 3.776, 4.449], [-2.519, 3.776, 4.447], [0.001, 6.291, 4.449], [-0.001, 1.262, 4.448], [-2.513, 6.296, 4.452], [-1.259, 1.255, 5.336], [-1.261, 3.777, 5.337], [-1.255, 6.302, 5.347], [-3.777, 3.778, 5.34], [1.261, 3.773, 5.338], [-1.26, 2.521, 6.221], [1.261, 5.029, 6.224], [-1.262, 5.043, 6.229], [-3.776, 2.525, 6.24], [-3.765, 5.026, 6.235], [-0.001, 2.502, 7.089], [0.0, 5.057, 7.093], [-2.513, 2.552, 7.13], [-2.519, 7.521, 7.129], [-2.511, 5.043, 7.164], [0.001, 3.78, 7.924], [-0.012, 1.198, 7.975], [-2.503, 1.33, 7.991], [-2.521, 6.266, 8.093], [-2.509, 3.81, 8.083], [-1.253, 1.269, 8.865], [-1.158, 3.789, 8.912], [1.158, 3.758, 8.91], [-3.849, 3.755, 8.938], [-1.181, 6.313, 8.965], [-0.889, 2.512, 9.709], [0.876, 5.037, 9.709], [0.759, 2.488, 9.746], [-0.753, 5.05, 9.754], [-3.821, 2.538, 9.876], [2.152, 4.977, 11.107], [-2.199, 2.588, 11.411], [-3.596, 4.573, 11.458], [-1.46, 5.392, 11.673], [-0.218, 1.458, 13.056], [-0.771, 3.782, 13.242], [-3.571, 2.16, 13.372], [1.635, 3.733, 13.348], [0.952, 5.09, 15.172], [-2.091, 2.37, 15.272], [-1.491, 5.19, 15.079], [-3.757, 4.293, 15.11], [1.694, 3.703, 16.957], [-3.613, 2.093, 17.13], [-0.756, 3.816, 16.943], [-0.146, 1.484, 17.119], [1.001, 5.096, 18.826], [-2.08, 2.374, 19.104], [-1.438, 5.186, 18.741], [-3.695, 4.265, 19.005], [1.7, 3.686, 20.573], [-3.61, 2.103, 20.907], [-0.735, 3.8, 20.713], [-0.137, 1.462, 21.052]]}, "structure_relaxed_in_r2scan": {"lattice_angstrom": [[2.518, 5.035, 0.0], [-5.035, 2.518, 0.0], [0.453, 0.04, 33.864]], "species": ["Pt", "Si", "Si", "Pt", "Pt", "Si", "Si", "C", "C", "C", "C", "C", "C", "C", "C", "C", "C", "C", "C", "C", "C", "C", "C", "C", "C", "C", "C", "C", "C", "C", "C", "C", "C", "C", "C", "C", "C", "C", "C", "C", "C", "C", "C", "C", "C", "C", "C", "C", "C", "C", "C", "C", "C", "C", "C", "C", "C", "C", "C", "C", "C", "C", "C", "C", "C", "C", "C", "C", "C", "C", "C", "C", "C", "C", "C", "C", "C", "C", "C", "C", "C", "C", "C", "C", "C", "C", "C", "C", "C", "C", "C", "C", "C", "C", "C", "C", "C", "C", "C", "C", "C", "C", "C", "C", "C", "C", "C", "C", "C", "C", "C", "C", "Si", "Pt", "Si", "Pt", "Pt", "Si", "Si", "Pt", "Si", "Pt", "Pt", "Si", "Pt", "Si", "Si", "Pt", "Si", "Pt", "Pt", "Si", "Pt", "Si", "Si", "Pt"], "cartesian_positions_angstrom": [[-1.794, 5.373, -11.509], [0.995, 1.952, -11.16], [0.625, 5.236, -11.337], [-2.572, 2.582, -11.074], [1.225, 3.725, -9.669], [-1.098, 3.47, -9.29], [-1.471, 6.644, -9.252], [-1.261, 5.046, -8.102], [-3.77, 4.638, -7.951], [1.256, 5.404, -7.962], [-1.26, 2.123, -7.954], [-3.779, 2.93, -7.931], [-2.504, 4.992, -7.172], [-0.015, 5.073, -7.178], [0.013, 2.427, -7.122], [-2.512, 2.515, -7.111], [-0.015, 0.099, -7.106], [-2.536, 6.304, -6.294], [0.02, 3.766, -6.295], [-0.058, 6.297, -6.218], [-2.455, 3.769, -6.215], [-0.006, 1.261, -6.143], [1.261, 3.775, -5.379], [-1.231, 3.774, -5.35], [-1.287, 6.292, -5.35], [-1.279, 1.263, -5.317], [-3.757, 3.775, -5.318], [-3.769, 5.039, -4.454], [1.25, 5.032, -4.455], [-1.258, 5.033, -4.455], [-1.257, 2.519, -4.442], [-3.778, 2.514, -4.445], [0.0, 5.036, -3.561], [-2.518, 2.518, -3.561], [-2.518, 5.036, -3.561], [0.0, 0.0, -3.561], [0.0, 2.518, -3.561], [0.0, 6.294, -2.67], [-2.518, 3.777, -2.67], [-2.518, 6.294, -2.67], [0.0, 1.259, -2.67], [0.0, 3.777, -2.67], [1.259, 3.777, -1.78], [-1.259, 1.259, -1.78], [-1.259, 3.777, -1.78], [-1.259, 6.294, -1.78], [-3.777, 3.777, -1.78], [1.259, 5.036, -0.89], [-1.259, 2.518, -0.89], [-1.259, 5.036, -0.89], [-3.777, 2.518, -0.89], [1.259, 2.518, -0.89], [-2.518, 5.036, 0.0], [0.0, 0.0, 0.0], [0.0, 2.518, 0.0], [0.0, 5.036, 0.0], [-2.518, 2.518, 0.0], [-2.518, 6.294, 0.89], [0.0, 1.259, 0.89], [0.0, 3.777, 0.89], [-2.518, 1.259, 0.89], [-2.518, 3.777, 0.89], [-1.259, 3.777, 1.78], [-1.259, 6.294, 1.78], [-3.777, 3.777, 1.78], [1.259, 3.777, 1.78], [-1.259, 1.259, 1.78], [-1.259, 5.036, 2.67], [-3.777, 2.518, 2.67], [1.259, 2.518, 2.67], [1.259, 5.036, 2.67], [-1.259, 2.518, 2.67], [0.0, 2.518, 3.561], [0.0, 5.036, 3.561], [-2.518, 2.518, 3.561], [-2.518, 5.036, 3.561], [0.0, 0.0, 3.561], [-0.001, 3.776, 4.451], [-2.516, 3.775, 4.451], [0.002, 6.291, 4.451], [0.002, 1.262, 4.452], [-2.516, 6.296, 4.452], [-1.258, 1.255, 5.339], [-1.26, 3.78, 5.343], [-1.258, 6.295, 5.344], [-3.773, 3.777, 5.344], [1.261, 3.776, 5.338], [-1.263, 2.52, 6.223], [1.263, 5.029, 6.226], [-1.259, 5.043, 6.241], [-3.777, 2.518, 6.234], [-3.769, 5.031, 6.233], [0.001, 2.497, 7.088], [0.005, 5.055, 7.102], [-2.52, 2.554, 7.13], [-2.516, 7.522, 7.129], [-2.515, 5.034, 7.167], [0.005, 3.769, 7.924], [-0.015, 1.198, 7.977], [-2.51, 1.334, 7.992], [-2.525, 6.267, 8.086], [-2.504, 3.802, 8.092], [-1.26, 1.267, 8.858], [-1.156, 3.783, 8.914], [1.17, 3.754, 8.904], [-3.845, 3.757, 8.941], [-1.203, 6.319, 8.968], [-0.89, 2.506, 9.701], [0.868, 5.038, 9.688], [0.779, 2.49, 9.746], [-0.749, 5.047, 9.733], [-3.845, 2.54, 9.889], [2.075, 5.099, 11.116], [-2.203, 2.617, 11.44], [-3.543, 4.642, 11.472], [-1.322, 5.394, 11.673], [-0.195, 1.527, 13.162], [-0.748, 3.796, 13.193], [-3.554, 2.226, 13.379], [1.66, 3.817, 13.221], [1.041, 5.235, 15.088], [-2.086, 2.501, 15.297], [-1.408, 5.27, 14.948], [-3.703, 4.424, 15.127], [1.729, 3.805, 16.861], [-3.602, 2.214, 17.106], [-0.707, 3.934, 16.873], [-0.123, 1.587, 17.112], [1.042, 5.234, 18.744], [-2.058, 2.518, 19.028], [-1.392, 5.315, 18.67], [-3.636, 4.415, 18.945], [1.722, 3.838, 20.511], [-3.607, 2.208, 20.779], [-0.727, 3.925, 20.65], [-0.104, 1.607, 20.951]]}}], "notes_on_the_results": {"notes": ["at hole barriers under 0.59 eV the Fermi level is inside r²SCAN's own valence band, whose holes may hold the barrier up", "the search could add or remove atoms at the chemical potentials given, as if from a reservoir, and the interface energy includes what that gained; had the two crystals been their only source, with pure elements left over, the same cells would give 4.05 J/m², or less if those elements reacted in turn"]}, "run_times": ["structure search with the learned potential PET-MAD (136 atoms): 894 s on 16 vCPUs (AMD EPYC).", "r²SCAN relaxation in our DFT code (136 atoms): 117 s on 16 vCPUs (AMD EPYC).", "r²SCAN single point in our DFT code (136 atoms): 275 s on 16 vCPUs (AMD EPYC)."]}